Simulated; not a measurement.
{"formula": "CoRu", "space_group": "Pmma", "property": "surface energy and work function", "of": {"face": "(1 0 0)", "termination": "CoRu, with CoRu at 2.07 Å beneath it as cut"}, "method": {"name": "r²SCAN on a slab", "program": "dft", "known_error": "In our r²SCAN tests on four faces of Fe and Ni, work functions were 0.25 to 1.0 eV too low, and Fe's mean surface energy matched measurement; other magnets' are untested."}, "notes": ["Those differ slightly, which adds to the error of any difference between the runs, and can by itself fail a check.", "The slab was started in the crystal's magnetic order, and no other was tried at the face.", "The surface stress is rough: in our test on one face of a metal, it went from 0.8 to 1.9 N/m with the mesh and the thickness.", "The moments are sizes, for each element's outermost atoms, however deep those lie. Each is within a sphere whose radius is about 0.4 of its atom's shortest bond, so a change in that bond at the face changes the value by that alone.", "The cut breaks 34.1 Co–Ru (2.56 Å), 8.5 Co–Co (2.53 Å) and 8.5 Ru–Ru (2.58 Å) bonds per nm², for the two new faces together.", "The slab is bare and stoichiometric. A learned potential (PET-OMat) chose its cut and starting positions, from which r²SCAN relaxed it. A reconstruction may have been missed, and no other thickness was tried.", "The remaining notes are on the crystal's structure and ground state.", "r²SCAN puts the magnetic metals Cr, Fe and Co too low in energy beside many of their compounds, so one that has been made can seem unstable, most of all where that element is among its competing phases.", "r²SCAN can give a metal moments that are too large, or that the real one lacks, and can choose the wrong order."], "structure": {"cell": {"a": 4.134, "b": 2.654, "c": 4.422}, "sites": [["Co", "2e", 0.25, 0, 0.1644], ["Ru", "2f", 0.25, 0.5, 0.6747]], "relaxed_in": "r²SCAN", "starting_structure": "an ordered model of a disordered alloy, made by putting other elements into a structure from the Materials Project or the Crystallography Open Database and relaxing it with the learned potential PET-OMat", "slab": {"atoms": 24, "thickness_A": 12.4, "surface_cell": {"a": 2.65, "b": 8.84, "gamma": 90.0}}}, "values": {"surface_energy_J_per_m2": 2.43, "work_function_eV": 4.86, "tensile_surface_stress_averaged_over_directions_N_per_m": 2.6, "outer_atoms_move_out_from_slab_middle_A": {"Co": -0.05, "Ru": -0.04}, "moment_within_spheres_of_topmost_atoms_μB": {"Co": 1.87, "Ru": 0.47}, "their_moment_within_spheres_in_the_crystal_μB": {"Co": 1.68, "Ru": 0.31}}, "ground_state": {"method": "r²SCAN", "program": "dft", "energy_above_hull_meV_per_atom": 183, "magnetic_order": "antiferromagnetic"}, "run_times": {"this_property": ["The learned potential PET-OMat, first guess at the structure, which DFT may not use (8 atoms): 9 s on 4 vCPUs (Intel Xeon).", "The learned potential PET-OMat, screening and relaxations of candidate slabs, 3 runs (at most 96 atoms): from 35 s (1 face) to 81 s (12 faces) on 16 vCPUs (AMD EPYC), summing to 2.5 min.", "r²SCAN relaxation in a fixed cell, 2 runs (spin-polarised, cell with vacuum, 5 steps): 36 s (24 atoms, 70 k-points) and 48 s (32 atoms, 42 k-points) on 16 vCPUs (AMD EPYC).", "r²SCAN single point, 5 runs (spin-polarised): from 17 s (8 atoms, 2,352 k-points) to 52 s (16 atoms, 294 k-points, cell with vacuum) on 16 vCPUs (AMD EPYC), summing to 2.8 min.", "r²SCAN relaxation in a fixed cell (16 atoms, 126 k-points, spin-polarised, cell with vacuum, 4 steps): 2.3 min on 16 vCPUs (AMD EPYC).", "r²SCAN single point (32 atoms, 105 k-points, spin-polarised, cell with vacuum): 8.3 min on 16 vCPUs (AMD EPYC).", "Together these used 4.6 vCPU-hours.", "These runs were for 3 cuts of its faces together."]}}